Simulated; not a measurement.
{"step": "Ru(C2H5)Cp(CO)2* → Ru(C2H4)Cp(CO)2* + H*", "covered_by": "O*, 15 in the cell, or 8.9 a nm²", "abbreviations": {"Cp": "cyclopentadienyl, C5H5"}, "face": "Ru(10-15)", "about": "Part of a network of reactions for the thermal atomic layer deposition of Ru on itself. The slab was cut from the crystal at rev-vdW-DF2's lattice (a = 2.711, c = 4.276 Å), and is 7.2 Å thick, with its lowest 50% of atoms held. It has narrow (0001) terraces, between steps of both close-packed sorts. In rev-vdW-DF2's tests of this slab with Cl, CO and an adatom, a finer k-mesh than the energies' moved an energy of adsorption by up to 0.01 eV (0.6%), a wider cell (where the site was the same) by 0.01 eV (0.6%), and more held layers by 0.13 eV (7.0%), where the percentages are of those energies' mean size.", "method": "Plane-wave PAW DFT in our DFT code. rev-vdW-DF2 made the structures and vibrations, from starts that learned potentials proposed, and r²SCAN+rVV10, optB88-vdW and RPBE are single points on those structures. optB88-vdW is close kin to rev-vdW-DF2, so their agreement shows little. RPBE has no dispersion, so it binds large fragments too weakly, to the slab and to each other. A star marks what is adsorbed. Energies are electronic, with no zero-point energy unless they say so. PET-MAD ran with D3 dispersion. The slab is Ru100, with its lowest 50 atoms held, in a cell of 1.69 nm² by 25 Å, with a dipole correction. Its k-mesh is 2×2 shifted for structures and 2×2 shifted for energies, which are extrapolated from a Gaussian smearing of 0.2 eV. Each energy had a search for lower electronic states. rev-vdW-DF2's also tested for a magnet, and the other methods have spin only where it found one. In a bond or a structure the slab's atoms are marked (s) and the layer's (l), and z is from the slab's highest atom under the layer alone. Atoms count as bonded within 1.22 times the sum of their covalent radii plus 0.1 Å, and hollows of different stacking aren't told apart. Wavenumbers are with the slab held still, so by the reduced mass the stretch of a bond to one of its atoms is too low, by up to about half where that atom is much the lighter. The layer is held still too, so the stretch of a heavy atom's bond to one of its light atoms can be several times too low. The layer's copies are spectators, and whatever the equation names is added to them. Every structure has that same count, which stay whole on the slab but are arranged anew, and its energy is taken against the layer alone, as its own search arranged it, which needn't be the lowest way. What is added can squeeze the spectators into the rest of a small cell, which can cost more than on a wide face at this coverage. Only a metal atom that is added, bare or in a complex, may bond to spectators, and not if one of its ligands is their like. Any other bond to one counts as another species, and so as another step. Whether such a layer would form, or last at a process's temperature, isn't tested here. Each reactant and product is at its lowest found, in a cell of its own with the whole layer. But Ru(C2H5)Cp(CO)2* was sought by landing the free molecule, so a lower form may lie behind a barrier. A path may pass through such a form, and the values still count from the given one.", "the_layer_alone_in_rev-vdW-DF2": {"copies_by_their_bonds": {"O to 3 Ru": 12, "O to 2 Ru": 3}}, "search": "The learned potential PET-MAD began 18 scans and 40 guesses with the bonds half made, tried tops in 64 further arrangements of the spectators, and refined the lowest. DFT tried 3 of its lowest paths, and a lower one may exist. Moves between sites, of the spectators too, are taken to be faster than the step.", "known_errors": ["Against 15 barriers of small molecules on Ru, Rh, Ir and NiAl, derived from measurements (three are those of functionals that match molecular beams, one of them RPBE), the mean absolute error was 0.41 eV (46% of the mean size) in rev-vdW-DF2, 0.50 (55%) in r²SCAN+rVV10, 0.35 (39%) in optB88-vdW and 0.16 (18%) in RPBE. On average rev-vdW-DF2 put the 7 from the gas 0.56 eV (77%) too low, the 5 splittings on the surface 0.29 eV (31%) too low and the 3 recombinations 0.28 eV (22%) too high. In rev-vdW-DF2, 29 differences between them of over 0.2 eV (0.87 on average) were 58% off, and 86% had the right sign. So rev-vdW-DF2 missed our pass mark (0.2 eV and 25%, with differences under 50% off and 85% right in sign). RPBE met it. Trends between faces are barely tested. No measured case had a halogen, a precursor or a large ligand, or was on Mo or a silicide.", "In all 26 whole reactions that were checked against tabulated enthalpies (of metal halides, carbonyls and RuO₄), all four methods put the way from the gaseous precursor to the film too far uphill, by a mean 1.6 to 1.9 eV a molecule (47% to 57% of the mean size). Their spread doesn't show this error, and how it's shared among the steps is unknown.", "That check is of clean faces. Among spectators only two values were checked, water's binding among O on Ru and CO's barrier to burning among O on Rh (with 0.44 of a layer, against the measured 0.5), and the mean absolute error was 0.18 eV (20% of the mean size) in rev-vdW-DF2, 0.33 (37%) in r²SCAN+rVV10, 0.18 (21%) in optB88-vdW and 0.27 (30%) in RPBE. These are too few for a pass.", "A lower arrangement may exist. A fragment that is no step's reactant has seldom had such a start.", "Of 161 random states and tops on covered faces, a search twice as long from another seed found one lower by over 0.1 eV for 29 (18%), by 1.12 eV at most, and only a higher one for 25. It found one for 1 of the 2 that had none.", "In 14 random cases with no spin in the narrower cells, VASP's r²SCAN+rVV10 gave the saddles' heights over their two ends within 0.008 eV of this program's on average (1.0% of their mean size), and 0.04 eV at worst."], "outcome": "The top is a saddle that was converged on DFT's forces, with a negative curvature along its mode. DFT relaxations from its two sides gave the structures before and after it. Those could stop at 0.05 eV/Å, so either may be a shelf and no true minimum.", "top_above_the_reactants_eV": {"covered": {"rev-vdW-DF2": 1.41, "r²SCAN+rVV10": 1.41, "optB88-vdW": 1.54, "RPBE": 1.99, "range": "0.58 eV, 37% of their mean size (0.13 eV without RPBE)"}}, "top_above_the_free_molecule_eV": {"covered": {"rev-vdW-DF2": -0.54, "r²SCAN+rVV10": -0.72, "optB88-vdW": -0.53, "RPBE": 1.89, "range": "2.61 eV, 284% of their mean size (0.19 eV without RPBE)", "signs": "differ, but only by RPBE's"}, "clean": {"rev-vdW-DF2": -2.29, "r²SCAN+rVV10": -2.82, "optB88-vdW": -2.09, "RPBE": 0.53}}, "rise_of_the_top_from_the_clean_face_eV": {"rev-vdW-DF2": 1.75, "r²SCAN+rVV10": 2.1, "optB88-vdW": 1.56, "RPBE": 1.36, "range": "0.74 eV, 44% of their mean size (0.54 eV without RPBE)", "signs": "agree"}, "entrance": "PET-MAD pressed the molecule through the layer onto the slab and lifted it off in several ways, and DFT relaxed only the highest point of the lowest one or two, with the height of its centre held and springs that keep its bonds from stretching far, which can raise it. A point whose layer then moved by over 0.8 Å is passed over, so the easiest way in may be lower. It lay 3.8 Å from the slab, and at -0.27 eV against the free molecule in rev-vdW-DF2. So no clear barrier over the gas was seen, but the potential may hide one further in.", "rates": {"about": "By transition-state theory, at kT/h over the highest in free energy of the top and the two sides, with no tunnelling, diffusion or count of equivalent paths. Where two fragments meet, a constant is per site, and is to be multiplied by both coverages. The adsorbate's atoms vibrate harmonically on a rigid slab, with imaginary modes and those under 50 cm⁻¹ raised to that, which understates the entropy of what is loosely bound. They leave out the layer's own vibrations and the entropy of its arrangements. The products apart have no energy here, so no rise to them is counted.", "°C": [200, 300, 400], "forward": {"rev-vdW-DF2_zero_point_change_to_the_top_eV": -0.16, "rev-vdW-DF2_prefactor_over_the_top_at_300_°C_per_s": "1.8e+12", "log10_rate_constant_per_s": {"rev-vdW-DF2": [-1.1, 1.3, 2.9], "r²SCAN+rVV10": [-1.1, 1.3, 2.9], "optB88-vdW": [-2.5, 0.1, 2.0], "RPBE": [-7.3, -3.8, -1.4], "range": [6.2, 5.1, 4.3], "range_without_RPBE": [1.4, 1.2, 0.9]}}, "from_the_gas": {"about": "Of an ideal gas that is trapped at every collision, and then either leaves or takes this step, on 15 sites a nm². It assumes a free way to where the path begins, which may be a ready hole in the layer, so the real chance may be orders of magnitude lower.", "collisions_per_site_and_s_at_10_Pa": [5100.0, 4600.0, 4300.0], "log10_chance_per_collision_if_the_way_in_is_free": {"rev-vdW-DF2": [-0.4, -1.4, -2.1], "r²SCAN+rVV10": [0.0, -0.2, -0.8], "optB88-vdW": [-0.5, -1.5, -2.2], "RPBE": [-26.1, -22.7, -20.3], "range": [26.1, 22.5, 19.5], "range_without_RPBE": [0.5, 1.3, 1.4]}}}, "in_rev-vdW-DF2": {"apart": {"Ru(C2H5)Cp(CO)2*": "Ru to 2 Ru; C to 1 Ru (×2); O to 1 Ru"}, "along_the_path": {"before": {"eV_against_the_top_on_the_structures_mesh": -1.33, "parting_C5–H7_Å": 1.1, "bonded": "Ru to 2 Ru; C to 1 Ru (×2); O to 1 Ru"}, "top": {"eV_against_the_top_on_the_structures_mesh": 0.0, "parting_C5–H7_Å": 1.65, "bonded": "Ru to 2 Ru; C to 1 Ru (×3); H to 2 Ru"}, "after": {"eV_against_the_top_on_the_structures_mesh": -0.53, "parting_C5–H7_Å": 2.42, "bonded": "Ru to 3 Ru; C to 1 Ru (×3); H to 3 Ru"}}, "at_the_top": {"bonds_to_the_slab_Å": {"Ru1–Ru(s)": [2.73, 2.79], "C5–Ru(s)": [2.32], "H7–Ru(s)": [1.72, 1.91], "C19–Ru(s)": [2.13], "C21–Ru(s)": [1.98]}, "own_bonds_Å": {"Ru1–C2": 2.21, "C2–C5": 1.49, "Ru1–C9": 2.31, "Ru1–C11": 2.26, "C9–C11": 1.42, "Ru1–C13": 2.21, "C11–C13": 1.44, "Ru1–C15": 2.23, "C13–C15": 1.43, "Ru1–C17": 2.29, "C9–C17": 1.43, "C15–C17": 1.43, "Ru1–C19": 2.0, "C19–O20": 1.18, "Ru1–C21": 2.16, "C21–O22": 1.17}, "bader_charge_e": 0.06, "bader_charges_e": {"Ru1": 0.65, "C2": -0.11, "C5": -0.14, "C9": -0.06, "C11": -0.08, "C13": -0.08, "C15": -0.08, "C17": -0.08, "C19": 0.74, "O20": -1.08, "C21": 0.8, "O22": -1.07}, "work_function_eV": {"the_layer_alone": 5.91, "with_it": 5.15}, "wavenumbers_cm-1": "629i 51 64 74 87 96 116 131 153 184 201 232 245 271 279 317 331 336 363 383 415 419 444 487 503 530 562 575 723 807 816 823 824 852 867 920 928 955 997 1002 1030 1049 1050 1072 1112 1112 1202 1247 1340 1347 1390 1406 1415 1419 1595 1771 1828 2945 2972 3029 3046 3140 3145 3153 3161 3172", "to_the_nearest_spectators_Å": ["H10–O(l) 2.26", "H12–O(l) 2.44", "H6–O(l) 2.46"], "structure_Å": "Ru1 0.00 0.00 2.09; C2 -1.00 -1.84 2.79; H3 -0.26 -2.42 3.35; H4 -1.80 -1.50 3.46; C5 -1.54 -2.56 1.61; H6 -2.49 -2.17 1.23; H7 -0.41 -3.23 0.60; H8 -1.64 -3.65 1.75; C9 0.93 2.01 2.76; H10 1.11 2.83 2.07; C11 1.83 0.94 3.04; H12 2.81 0.79 2.60; C13 1.18 0.05 3.97; H14 1.60 -0.87 4.37; C15 -0.12 0.59 4.25; H16 -0.87 0.15 4.91; C17 -0.27 1.79 3.49; H18 -1.16 2.42 3.46; C19 1.23 -1.46 1.50; O20 2.15 -2.02 2.00; C21 -2.10 0.34 1.68; O22 -3.02 0.36 2.41; Ru(s) -0.21 -1.66 -0.06; Ru(s) -1.47 0.85 -0.12; Ru(s) 1.10 -4.02 -0.27; O(l) 1.41 2.34 -0.12; O(l) 3.75 0.68 0.35; O(l) -4.20 -3.79 0.53"}}, "notes": ["Ru(C2H5)Cp(CO)2* is bound differently on the clean face (Ru to 4 Ru; C to 1 Ru (×4); O to 1 Ru (×2); C to 3 Ru), so the two faces' values are of unlike states.", "Past the top further bonds part, to give Ru(C2H4)Cp(CO)* + CO* + H*, so the path doesn't end at the equation's products."], "run_times": ["a search for a fragment's layers with the learned potential PET-MAD (140 atoms): 4,876 s on 16 vCPUs (AMD EPYC).", "anneals by molecular dynamics, and relaxations with a learned potential, and not DFT (115 atoms): 141 s on one shared H100.", "relaxations with a learned potential, and not DFT (115 atoms): 2 s on one shared H100.", "rev-vdW-DF2 relaxation of a slab in our DFT code, 5 runs (115 atoms): 132 to 586 s each on 16 vCPUs (AMD EPYC, Intel Xeon).", "rev-vdW-DF2 single point on a slab in our DFT code, with a search for lower electronic states, 4 runs (115 to 137 atoms): 98 to 1,432 s each on 16 vCPUs (AMD EPYC, Intel Xeon).", "a search for a fragment's poses with the learned potential PET-MAD (122 atoms): 2,779 s on 16 vCPUs (AMD EPYC).", "a search for a step's saddles with the learned potential PET-MAD, 2 runs (122 to 137 atoms): 2,142 to 3,002 s each on 16 vCPUs (Intel Xeon).", "a search for a fragment's poses among spectators with the learned potential PET-MAD (137 atoms): 2,905 s on 16 vCPUs (Intel Xeon).", "rev-vdW-DF2 search for a saddle and its ends in our DFT code, with the learned potential PET-MAD choosing the steps (137 atoms): 6,478 s on 16 vCPUs (Intel Xeon).", "r²SCAN+rVV10 single point on a slab in our DFT code, with a search for lower electronic states, 2 runs (115 to 137 atoms): 384 to 477 s each on 16 vCPUs (AMD EPYC).", "optB88-vdW single point on a slab in our DFT code, with a search for lower electronic states, 2 runs (115 to 137 atoms): 102 to 162 s each on 16 vCPUs (AMD EPYC, Intel Xeon).", "RPBE single point on a slab in our DFT code, with a search for lower electronic states, 2 runs (115 to 137 atoms): 58 to 88 s each on 16 vCPUs (AMD EPYC, Intel Xeon).", "rev-vdW-DF2 force constants of an adsorbate by finite differences in our DFT code, 4 runs (137 atoms): 1,171 to 1,891 s each on 16 vCPUs (AMD EPYC)."]}